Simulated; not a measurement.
{"material": "amorphous Al₅₃B₄₇ oxynitride with 15% N", "family": "silicate glasses and oxynitrides", "design": {"base": "Al", "second": "B", "second_percent": 47, "third": null, "third_percent": 0, "fourth": null, "fourth_percent": 0, "nitrogen": 15}, "nominal_atomic_percent": {"Al": 22.13, "B": 19.62, "N": 8.74, "O": 49.51}, "method": "One cell of this glass, which learned potentials quenched from the melt and DFT then relaxed. One cell's values scatter about the glass's. Springs kept the hot anions from pairing. So fast a quench leaves more disorder than a real glass has, and the composition may really crystallise or unmix. VASP then calculated the cells in r²SCAN+rVV10 at one k-point, without spin. A cell counts as relaxed if no force is over 0.15 eV/Å. A learned potential proposes how the ions follow a strain or a field, and directions in which it slides are pinned. That can leave one cell's modulus a fifth too high. The moduli are Voigt's averages, an upper bound. Neighbours are counted within 1.32 times the cation's usual distance to its three nearest anions, and their means are over the cations. The mean bond length averages each kind of bond's median. The formation energy is from the elements' crystals and molecules, whose runs had their own cutoff and k-meshes, with no correction. The electrons' responses are plain r²SCAN's. The spectrum is of independent electrons on a finer mesh, with the empty bands raised by HSE06's shift. Tauc's line is fitted where α is 30,000 to 200,000 per cm, and no gap is given where it ends well below the cells' lowest transitions. The index is at 633 nm, from ε∞ in a finite field, with that spectrum's dispersion.", "check_against_measurements": {"summary": "Against measurements on dense films and bulk glasses of oxides and oxynitrides, this method's mean error, and its root-mean-square error in a change, were: density 1% low and 5% (45 cases); Young's modulus 18% low and 21% (29 cases); index 1% high and 3% (34 cases); dielectric constant κ 3% low and 37% (76 cases); Tauc gap 13% low and 23% (31 cases, and 1 with no value). Over amorphous materials of all sorts, they were 1% high and 2% for 50 bond lengths, and 1% high and 13% for 53 coordination numbers. No formation energy or thermal conductivity was compared.", "properties": {"density": {"bar": "met", "least_change_taken_as_resolved": "12%"}, "Young's modulus": {"bar": "missed, with an error in a change of 21% (23% among films), against a bar of 11% and 64% for predicting no change", "least_change_taken_as_resolved": "26%"}, "refractive index": {"bar": "missed, with an error in a change of 4.1% among films, against a bar of 3.5% and 19% for predicting no change", "least_change_taken_as_resolved": "7%"}, "dielectric constant κ": {"bar": "missed, with an error in a change of 37% (45% among films), against a bar of 15% and 90% for predicting no change", "least_change_taken_as_resolved": "45%"}, "Tauc gap": {"bar": "missed, with an error in a change of 23%, against a bar of 9% and 39% for predicting no change", "least_change_taken_as_resolved": "26%"}, "mean bond length": {"bar": "missed, with an error in a change of 2.7% among films, against a bar of 2% and 22% for predicting no change", "least_change_taken_as_resolved": "4%"}, "mean coordination number": {"bar": "missed, with an error in a change of 13% (15% among films), against a bar of 10% and 69% for predicting no change", "least_change_taken_as_resolved": "17%"}}}, "atoms_in_the_cell": {"Al": 23, "B": 20, "N": 9, "O": 51}, "density_g_per_cm3": 2.572, "youngs_modulus_gpa": 105.887, "mean_coordination": 3.837, "mean_bond_length_angstrom": 1.666, "formation_energy_ev_per_atom": -2.581, "static_dielectric_constant": 6.459, "refractive_index": 1.639, "tauc_gap_ev": 5.79, "bulk_modulus_gpa": 81.325, "shear_modulus_gpa": 41.265, "electronic_dielectric_constant": 2.643, "hse06_gap_between_levels_at_gamma_ev": 4.649, "failures": [], "structure_from_the_learned_potential": {"cubic_cell_side_angstrom": 10.478, "positions_angstrom": {"Al": [[0.998, 1.666, 0.606], [10.427, 3.984, 2.234], [7.222, 0.352, 3.708], [1.057, 6.561, 0.628], [0.69, 9.694, 5.098], [7.454, 3.872, 3.208], [8.108, 5.087, 8.116], [3.299, 7.51, 6.017], [2.956, 5.744, 8.558], [6.033, 2.957, 5.303], [1.675, 1.214, 3.294], [6.718, 1.647, 1.066], [2.589, 4.18, 0.231], [7.612, 4.643, 0.611], [3.603, 1.611, 1.483], [8.792, 2.502, 9.166], [1.935, 9.189, 2.01], [4.906, 8.3, 8.354], [2.021, 5.931, 3.161], [5.216, 10.146, 5.836], [8.711, 0.065, 0.611], [4.925, 5.404, 4.452], [0.161, 9.514, 9.414]], "B": [[2.364, 3.541, 7.008], [8.42, 9.757, 5.986], [5.429, 5.855, 7.232], [4.69, 9.634, 3.19], [9.227, 7.763, 7.798], [5.167, 5.682, 9.759], [7.385, 1.363, 7.011], [2.576, 8.286, 9.885], [0.317, 3.94, 9.087], [3.989, 7.618, 3.401], [3.597, 3.389, 3.855], [7.207, 9.345, 7.552], [0.024, 4.458, 6.731], [2.666, 1.251, 6.064], [9.922, 4.726, 4.456], [8.954, 8.236, 4.275], [1.255, 7.932, 7.242], [8.925, 7.813, 0.505], [9.766, 0.665, 7.35], [7.868, 6.812, 2.496]], "N": [[3.741, 8.856, 2.649], [3.175, 2.301, 3.114], [4.818, 6.423, 8.475], [9.905, 4.271, 8.001], [8.666, 1.521, 7.625], [7.033, 10.467, 6.499], [5.566, 10.152, 4.009], [0.154, 8.109, 8.091], [8.35, 8.691, 7.037]], "O": [[9.653, 4.989, 5.748], [8.951, 8.994, 10.234], [0.542, 5.116, 3.71], [3.566, 8.911, 9.279], [8.213, 9.475, 4.524], [8.282, 7.181, 3.743], [4.586, 8.638, 6.587], [7.896, 1.374, 10.25], [3.264, 4.282, 7.644], [1.43, 4.701, 9.422], [3.431, 4.789, 3.503], [2.919, 7.178, 4.278], [2.245, 0.459, 1.543], [6.384, 9.142, 8.586], [5.091, 6.884, 3.434], [9.703, 0.032, 6.034], [7.774, 3.919, 9.417], [6.446, 4.513, 4.483], [1.584, 4.981, 1.482], [9.903, 6.925, 0.372], [6.915, 3.275, 1.625], [7.063, 2.084, 4.102], [4.637, 6.117, 6.071], [1.644, 0.896, 5.148], [7.96, 7.757, 1.473], [9.337, 4.371, 0.999], [2.595, 2.485, 0.265], [7.727, 0.393, 2.032], [0.531, 2.301, 2.254], [10.185, 8.2, 4.72], [1.544, 8.947, 0.074], [1.59, 7.367, 2.123], [2.404, 2.186, 7.014], [0.064, 2.755, 9.784], [2.386, 6.916, 9.929], [1.78, 8.745, 6.213], [1.288, 4.153, 6.334], [9.173, 3.878, 3.677], [8.6, 6.715, 8.337], [6.598, 5.226, 7.169], [2.21, 6.856, 7.303], [6.327, 5.7, 10.361], [0.982, 9.967, 3.335], [0.268, 0.338, 8.201], [7.478, 5.55, 2.274], [10.39, 0.336, 0.318], [3.873, 0.686, 6.024], [4.345, 3.394, 5.02], [6.479, 2.347, 6.839], [5.133, 1.099, 1.024], [4.021, 4.977, 10.191]]}}, "structure_relaxed_by_dft": {"cubic_cell_side_angstrom": 10.472, "positions_angstrom": {"Al": [[0.986, 1.672, 0.593], [10.423, 3.988, 2.23], [7.228, 0.344, 3.709], [1.052, 6.536, 0.633], [0.684, 9.685, 5.091], [7.442, 3.857, 3.204], [8.112, 5.097, 8.127], [3.299, 7.514, 6.016], [2.949, 5.745, 8.562], [6.026, 2.963, 5.31], [1.655, 1.22, 3.282], [6.71, 1.632, 1.068], [2.599, 4.177, 0.238], [7.614, 4.64, 0.608], [3.588, 1.61, 1.473], [8.776, 2.486, 9.168], [1.922, 9.184, 2.012], [4.918, 8.302, 8.358], [2.018, 5.938, 3.17], [5.213, 10.135, 5.83], [8.699, 0.054, 0.606], [4.923, 5.413, 4.444], [0.164, 9.5, 9.415]], "B": [[2.367, 3.554, 6.991], [8.427, 9.747, 5.983], [5.435, 5.856, 7.23], [4.69, 9.642, 3.169], [9.215, 7.756, 7.807], [5.175, 5.679, 9.754], [7.397, 1.368, 7.006], [2.583, 8.283, 9.894], [0.311, 3.956, 9.08], [3.992, 7.626, 3.387], [3.587, 3.381, 3.861], [7.216, 9.327, 7.543], [0.026, 4.496, 6.724], [2.662, 1.249, 6.055], [9.908, 4.74, 4.448], [8.954, 8.219, 4.277], [1.253, 7.927, 7.238], [8.91, 7.803, 0.499], [9.783, 0.663, 7.346], [7.854, 6.798, 2.495]], "N": [[3.731, 8.859, 2.641], [3.163, 2.309, 3.102], [4.822, 6.42, 8.473], [9.913, 4.317, 7.995], [8.683, 1.521, 7.616], [7.032, 10.466, 6.494], [5.572, 10.132, 4.006], [0.157, 8.084, 8.094], [8.354, 8.675, 7.02]], "O": [[9.642, 5.016, 5.737], [8.942, 8.986, 10.215], [0.538, 5.118, 3.701], [3.582, 8.897, 9.287], [8.219, 9.466, 4.516], [8.278, 7.164, 3.741], [4.586, 8.633, 6.593], [7.877, 1.357, 10.237], [3.265, 4.29, 7.639], [1.439, 4.705, 9.424], [3.423, 4.796, 3.521], [2.922, 7.18, 4.28], [2.232, 0.467, 1.551], [6.4, 9.136, 8.585], [5.095, 6.888, 3.418], [9.715, 0.032, 6.025], [7.772, 3.909, 9.409], [6.432, 4.51, 4.473], [1.588, 4.966, 1.487], [9.902, 6.927, 0.389], [6.919, 3.261, 1.616], [7.053, 2.079, 4.102], [4.64, 6.119, 6.062], [1.647, 0.892, 5.129], [7.941, 7.743, 1.469], [9.344, 4.385, 0.986], [2.589, 2.478, 0.243], [7.729, 0.389, 2.032], [0.516, 2.304, 2.247], [10.184, 8.178, 4.738], [1.551, 8.957, 0.076], [1.591, 7.359, 2.12], [2.389, 2.194, 6.997], [0.052, 2.756, 9.763], [2.389, 6.909, 9.941], [1.777, 8.746, 6.209], [1.291, 4.175, 6.318], [9.161, 3.88, 3.672], [8.568, 6.732, 8.382], [6.604, 5.221, 7.174], [2.219, 6.857, 7.306], [6.334, 5.696, 10.367], [0.949, 9.96, 3.323], [0.285, 0.32, 8.201], [7.463, 5.531, 2.272], [10.373, 0.34, 0.318], [3.866, 0.672, 6.024], [4.335, 3.374, 5.027], [6.501, 2.365, 6.841], [5.124, 1.077, 1.047], [4.027, 4.969, 10.18]]}}, "run_times": ["melt and quench on the learned potential PET-MAD-S 1.6 (with VASP's single points, to correct its pressure), 6 runs (103 atoms): 4,595 to 6,765 s each on 4 vCPUs (AMD EPYC, Intel Xeon).", "r²SCAN+rVV10 relaxation in VASP, 6 runs (103 atoms): 263 to 413 s each on 16 vCPUs (AMD EPYC, Intel Xeon).", "r²SCAN response to a field in VASP, 4 runs (103 atoms): 659 to 1,118 s each on 16 vCPUs (AMD EPYC, Intel Xeon).", "r²SCAN+rVV10 force constants in VASP, 4 runs (103 atoms): 462 to 672 s each on 16 vCPUs (AMD EPYC, Intel Xeon).", "r²SCAN+rVV10 elastic constants in VASP, 6 runs (103 atoms): 606 to 1,034 s each on 16 vCPUs (AMD EPYC).", "HSE06 levels in VASP, 4 runs (103 atoms): 96 to 214 s each on 16 vCPUs (AMD EPYC).", "r²SCAN optical spectrum in VASP, 4 runs (103 atoms): 327 to 571 s each on 16 vCPUs (AMD EPYC, Intel Xeon)."]}